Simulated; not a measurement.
{"formula": "Ge2SeS", "space_group": "P2_1/m", "property": "a calculation that gave no result", "of": {"calculation": "a search for hops in a learned potential", "settings": {"ion": "Ge", "by": "interstitial"}}, "method": {"name": "a search for hops in a learned potential, for the crystal as relaxed in r²SCAN+rVV10", "program": "UPET 0.3.1, and the DFT code"}, "notes": ["The remaining notes are on the crystal's structure and ground state.", "The gap in r²SCAN+rVV10 is typically 20 to 30% too narrow, by our tests."], "caution": "Some of these results are doubtful; see the notes after them.", "structure": {"cell": {"a": 4.499, "b": 3.708, "c": 10.725, "beta": 90.54}, "sites": [["Ge", "2e", 0.1103, 0.25, 0.3669], ["Ge", "2e", 0.3631, 0.25, 0.8847], ["Se", "2e", 0.5082, 0.25, 0.6536], ["S", "2e", 0.9856, 0.25, 0.1462]], "relaxed_in": "r²SCAN+rVV10", "starting_structure": "an ordered model of a disordered alloy, made by putting other elements into a structure from the Materials Project or the Crystallography Open Database and relaxing it with the learned potential PET-OMat"}, "ground_state": {"method": "r²SCAN+rVV10", "program": "dft", "energy_above_hull_meV_per_atom": 30, "magnetic_order": "none"}, "notes_on_the_results": {"notes": ["No barrier is given for interstitial Ge, since the search in the learned potential failed to reach the saddle of a hop that may decide the barrier, and a second search, in PET-OMat, gave no sound path either. So DFT had no sound path to calculate. The search ran in the learned potential PET-MAD, in a supercell of 48 atoms that repeats every 9.0 Å, with the crystal's lattice held. The interstitial and its saddles were then relaxed again in a cell of 288 atoms (17.9 Å), whose energies are given. The potential has no notion of charge. The interstitial can rest in several forms. The lowest turned up only along one of the paths, and is at (0.63, 0.25, 0.08), with 1 S at 2.31 Å and 3 Ge at 2.52 to 2.59 Å. Form A, which is 0.13 eV higher, is a pair of Ge atoms 2.51 Å apart that share one Ge2 site. Form B, which is 0.06 eV lower, is a pair of Ge atoms 2.48 Å apart that share one Ge2 site. Form C, which is 0.20 eV higher, is at (0.09, 0.75, 0.43), with 1 Se at 2.48 Å, 1 more Se at 3.00 Å and 2 S at 3.55 to 3.59 Å. Form D, which is 0.03 eV lower, is at (0.77, 0.25, 0.47), with 3 Se at 2.67 to 2.87 Å and 3 Ge at 2.45 to 2.72 Å. Those heights are against the first, which is the lowest in the cell of 48 atoms, but not in a larger one. Energies are counted from the interstitial's lowest form. The interstitial's lowest hops are one from form B to form B, in which 3 atoms move together, by 2.06, 1.27 and 1.27 Å, with its saddle at 0.27 eV; one from form B to form A, of 1.66 Å, at 0.29 eV; one from form D to form D, of 3.71 Å along b, at 0.34 eV (0.55 in the smaller cell); one from form D to form C, in which 2 atoms move together, by 2.60 and 1.94 Å, at 0.39 eV; one from form D to form C, of 1.25 Å, at 0.40 eV. Of 40 candidate hops, 15 were followed to a saddle. As the potential relaxes them, without DFT, the hops that it followed to a saddle cross the crystal along b at 0.29 eV, which is at best an upper limit. That figure doesn't count as a value. Halfway along, and roughly relaxed by the potential in the smaller cell, one hop whose saddle wasn't reached lies at 0.07 eV. The search broke down there, so that is no result. Its band had its highest image at 2.15 eV when given up, which is no result either. The search was then repeated with PET-OMat as the potential. As the potential relaxes them, without DFT, the hops that it followed to a saddle cross the crystal along b at 0.38 eV, which fails a check and may be far off. That figure doesn't count as a value. Halfway along, and roughly relaxed by the potential in the smaller cell, one hop whose saddle wasn't reached lies at 0.17 eV. The search broke down there, so that is no result. Its band had its highest image at 10.69 eV when given up, which is no result either. Every barrier, place, length and energy here, but the perfect crystal's, comes from structures that the learned potential relaxed and DFT didn't. Fixed settings of the search for hops, unless a run says otherwise: BFGS relaxes the defect's forms to 0.015 eV/Å or for 150 steps, whichever comes first. A band starts with 5 to 9 images between its ends, and has springs of 1 eV/Å² and the improved tangent. FIRE moves it to 0.3 eV/Å or for 25 steps, and then, with its top image climbing and looser limits for the others, to 0.04 eV/Å or for 80 steps. A band that passes a resting place is split there. A top image that hasn't settled is then moved on its own, by BFGS. A hop is given up if its ends relax to other places, if over 0.12 eV/Å is left on its top image, or if an atom jumps over 2.2 Å between images. In a larger cell BFGS relaxes each form and saddle to 0.01 eV/Å or for 110 steps, with a saddle kept from moving along its band. Any band still running 120 minutes into the search is stopped, and so is any relaxation at 180 minutes. Within one search, any second potential only recalculates the energies, with no atom moved, and its figures aren't given here.", "In hindsight, the atoms don't move in step in the hop whose moves are 2.06, 1.27 and 1.27 Å, though they're said to move together. At the top of its path, at least one of them has under a third of the fastest one's pace, for the length of its move."]}, "run_times": {"this_calculation": ["The learned potential PET-MAD, relaxations and nudged elastic bands for an interstitial's hops (49 atoms, at least 15 paths, minima and saddles relaxed again with 289 atoms): 37 min on 16 vCPUs (Intel Xeon).", "The learned potential PET-OMat, relaxations and nudged elastic bands for an interstitial's hops (49 atoms, at least 17 paths, minima and saddles relaxed again with 289 atoms): 29 min on 16 vCPUs (Intel Xeon).", "Together these used 18 vCPU-hours."]}}